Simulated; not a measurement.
{"fragment": "CF", "formula": "CF", "face": "Ir(111)", "about": "Part of a network of reactions for the thermal atomic layer deposition of Ir on itself. The slab was cut from the crystal at rev-vdW-DF2's lattice (a = 3.859 Å), and is 11.1 Å thick, with its lowest 67% of atoms held. In rev-vdW-DF2's tests of this slab with Cl, CO and an adatom, a finer k-mesh than the energies' moved an energy of adsorption by up to 0.02 eV (1.0%), a wider cell (where the site was the same) by 0.05 eV (2.3%), and more held layers by 0.06 eV (2.9%), where the percentages are of those energies' mean size.", "method": "Plane-wave PAW DFT. rev-vdW-DF2 made the structures and vibrations, from starts that learned potentials proposed, and r²SCAN+rVV10, optB88-vdW and RPBE are single points on those structures. optB88-vdW is close kin to rev-vdW-DF2, so their agreement shows little, and RPBE has no dispersion, so it binds large fragments too weakly. A star marks what is adsorbed. Each fragment is alone in its cell on a clean face, where a film that grows is crowded and rough. Energies are electronic, with no zero-point energy unless they say so. The slab is Ir96, with its lowest 64 atoms held, in a cell of 1.03 nm² by 27.5 Å, with a dipole correction. Its k-mesh is 2×2 shifted for structures and 3×3 shifted for energies, which are extrapolated from a Gaussian smearing of 0.2 eV. Each energy had a search for lower electronic states. rev-vdW-DF2's also tested for a magnet, and the other methods have spin only where it found one. Free molecules and solids were relaxed in rev-vdW-DF2 too, in cells and meshes of their own, and each method has one cutoff for them and the slab. Atoms count as bonded within 1.22 times the sum of their covalent radii plus 0.1 Å, and hollows of different stacking aren't told apart. Wavenumbers are with the slab held still, so by the reduced mass the stretch of a bond to one of its atoms is too low, by up to about half where that atom is much the lighter.", "search": "The learned potential PET-MAD relaxed 40 starts, which were made by docking it at random sites. It then tried 16 changes to the lowest. Another learned potential relaxed 48 more starts. DFT relaxed 2 of the proposed structures.", "known_errors": ["Against 9 binding energies of H, O and small molecules on Ru, Rh and Ir, derived from measurements, the mean absolute error was 0.33 eV (29% of the mean size) in rev-vdW-DF2, 0.49 (43%) in r²SCAN+rVV10, 0.33 (29%) in optB88-vdW and 0.29 (25%) in RPBE. In rev-vdW-DF2, all of them were too strong. RPBE's error is mostly that of NH₃ and two alkanes, which it binds too weakly or not at all. In rev-vdW-DF2, 7 differences between them of over 0.2 eV (0.61 on average) were 25% off, and 100% had the right sign. So rev-vdW-DF2 missed our pass mark (0.2 eV and 25%, with differences under 50% off and 85% right in sign). Trends between faces are barely tested. No measured case had a halogen, a precursor or a large ligand, or was on Mo or a compound.", "A random 75 early fragments were searched again, about three times as hard and from another seed. In rev-vdW-DF2 that found a state over 0.1 eV lower (3% of a mean formation energy) in 6 of them, by at most 0.8 eV. The larger ones among them had had about 50 to 65 starts on PET-MAD, where later ones have 112."], "formation_energy_eV": {"reaction": "CH4(g) + HF(g) → CF* + 2.5 H2(g)", "rev-vdW-DF2": 1.03, "r²SCAN+rVV10": 1.06, "optB88-vdW": 1.08, "RPBE": 1.56, "range": "0.53 eV, 45% of their mean size (0.05 eV without RPBE)", "signs": "agree"}, "in_rev-vdW-DF2": {"bonded": "C to 3 Ir", "bonds_to_the_slab_Å": {"C1–Ir(s)": [2.01, 2.02, 2.02]}, "own_bonds_Å": {"C1–F2": 1.33}, "bader_charge_e": -0.34, "bader_charges_e": {"C1": 0.27, "F2": -0.61}, "work_function_eV": {"clean": 5.75, "with_it": 5.81}, "d_band_centre_of_the_bonded_atoms_when_clean_eV": -2.13, "largest_move_of_a_slab_atom_Å": 0.11, "wavenumbers_cm-1": "169 171 390 486 496 1136", "poses_and_their_eV_above_it_on_the_structures_mesh": [["C to 3 Ir", 0.0], ["C to 3 Ir", 0.15]], "structure_Å": "C1 0.00 0.00 1.27; F2 0.00 0.00 2.60; Ir(s) -1.42 -0.80 0.08; Ir(s) 1.41 -0.81 0.08; Ir(s) -0.02 1.64 0.08"}, "run_times": ["a search for a fragment's poses with the learned potential PET-MAD (98 atoms): 159 s on 16 vCPUs (AMD EPYC).", "relaxations with a learned potential, and not DFT (98 atoms): 4 s on one shared H100.", "rev-vdW-DF2 relaxation of a slab, 3 runs (96 to 98 atoms): 58 to 223 s each on 16 vCPUs (AMD EPYC, Intel Xeon).", "rev-vdW-DF2 single point on a slab, with a search for lower electronic states, 3 runs (96 to 98 atoms): 30 to 634 s each on 16 vCPUs (AMD EPYC).", "r²SCAN+rVV10 single point on a slab, with a search for lower electronic states, 2 runs (96 to 98 atoms): 206 to 720 s each on 16 vCPUs (AMD EPYC, Intel Xeon).", "optB88-vdW single point on a slab, with a search for lower electronic states, 2 runs (96 to 98 atoms): 52 to 116 s each on 16 vCPUs (AMD EPYC).", "RPBE single point on a slab, with a search for lower electronic states, 2 runs (96 to 98 atoms): 39 to 61 s each on 16 vCPUs (AMD EPYC).", "rev-vdW-DF2 force constants of an adsorbate by finite differences in the DFT code (98 atoms): 539 s on 16 vCPUs (Intel Xeon)."]}